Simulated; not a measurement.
{"material": "amorphous Si₃N₄", "defect": "Eu in place of Si", "method": "These results are calculated by density functional theory, in the hybrid HSE06 unless a key names another functional. The film is modelled by 6 periodic cells, with no surface, which were chosen from 32 for a low energy, a wide gap and few dangling bonds. First learned NEP potentials quenched them from the melt at about 20 K/ps and a chosen density, with springs against gas molecules, and the learned PET-MAD-S 1.6 annealed those. r²SCAN then aged each by keeping whichever of over 100 local disturbances lowered it, and r²SCAN+rVV10 relaxed it to zero stress. Plain r²SCAN then relaxed its atoms once more. Each site is a random Si atom of a cell. The film only relaxes about the defect, and isn't melted or annealed with it, so an impurity that was there during growth may be bonded otherwise. Our plane-wave PAW DFT code relaxed each charge at fixed volume and spin, first in r²SCAN (500 eV) from distorted starts and from the neighbouring charges' structures, and then in HSE06 (450 eV) from the best of those, at Γ. Spin–orbit coupling and zero-point motion are left out. Charged cells have Kumagai and Oba's correction, and vertical levels that of Gake et al., both in our own code, with the film's dielectric constants from perturbation theory in r²SCAN, at Γ in one to three of its cells.", "known_error": "In our tests, mostly on vacancies, H and main-group guests in oxides and nitrides, a site's thermodynamic level in HSE06 moved by 0.05 eV in VASP at the same structures (root mean square), by 0.2 in a cell four times as large, and by 0.2 with 60% more starts, which moved a mean of six sites by 0.1. Most hardly moved, and a few by 1 eV or more. Those starts moved HSE06's vertical levels by 0.4 eV, and formation energies in both HSE06 and r²SCAN by 0.2, apart from two sites in Si₃N₄. Where we compared them, HSE06's gaps of such cells lay from about 1.5 eV under measured ones (SiO₂ and AlN) to about 1 over (Nb₂O₅), so whether a level near an edge is in a real film's gap isn't settled.", "check_against_measurements": "We found no measured level of an identified defect in an amorphous nitride. In HSE06, eleven vertical levels in amorphous oxides were 0.9 eV from measured absorption, photoemission and detrapping energies (root mean square), which misses our bar of 0.6, though an absorption also has the attraction that these leave out. The error in a change was 1.2 eV, against 2.1 for predicting none. HSE06's thermodynamic levels in two silicate glasses failed against redox potentials in melts: under 80% of pairs were in order, and changes were worse than predicting none. A melt compensates each charge and these cells don't, and the errors follow the defect's charge, by about 1 eV for each unit.", "warnings": ["Where a relaxed state has an unpaired hole on the film's anions, its spin was only tried parallel to the 4f shell's."], "definitions": "A level is the Fermi level at which two relaxed charges are equal in energy, whatever barrier lies between them. A vertical level keeps the atoms of its first charge, and has no attraction between electron and hole. Each method's edges are its own highest filled and lowest empty levels of the same cell with nothing added. They can be tail states, and they and the film's own traps can lie on the miscoordinated atoms that a fast quench leaves. U is the level at which a charge gains an electron less that at which it loses one. It is given only at sites where every carrier is on or beside the defect, and the spin on the Eu changes in both steps with no bond between anions made or broken, so its mean needn't be the difference of the mean levels. A carrier counts as spread if under about half of it lies in a sphere of 15 atoms' volume. So small a cell can't hold a shallow, hydrogen-like state. A state with no unpaired electron is spin-restricted. Each method has its own state of each charge, which is the lowest that it found, except that one with a spread carrier has to be 0.7 eV lower to count, and one with a carrier trapped elsewhere 0.5 eV. Charges that weren't tried can be lower, as the film itself can trap further carriers. A bond is any contact within 0.45 Å of the covalent radii's sum that no third atom bridges at over 80°. Formation energies have the Fermi level at the method's own valence edge, and exchange atoms with distorted bcc Eu and Si. They leave out what the glass itself gained, where undoing the defect shows a gain. If the Eu held all the change, its formal valence would be the charge plus 4. An atom's spin or share is that in its Voronoi cell.", "charges_tried": ["0", "−1", "−2"], "site": "5 of 6", "place_angstrom": [7.73, 0.42, 2.46], "bonds_of_the_Si_that_was_there_in_r2scan": "N at 1.69, N at 1.71, N at 1.74, N at 1.87 Å", "the_host_cells_atoms_by_number_of_bonds_in_r2scan": {"N": {"3": 62, "4": 2}, "Si": {"4": 46, "5": 2}}, "structure_before_relaxing_made_from_the_r2scan_host": {"lattice_angstrom": [[10.525, -0.231, 0.111], [-0.231, 10.888, -0.115], [0.111, -0.115, 10.634]], "positions_angstrom": {"N1": [6.14, 2.13, 5.63], "N2": [4.15, 8.65, 9.41], "N3": [0.0, 9.87, 6.11], "N4": [9.1, 1.1, 1.69], "N5": [2.66, 4.14, 2.03], "N6": [0.7, 3.73, 5.88], "N7": [0.6, 5.98, 2.21], "N8": [2.1, 9.37, 7.78], "N9": [10.3, 8.04, 4.06], "N10": [5.44, 8.87, 4.57], "N11": [0.12, 5.37, 7.87], "N12": [2.52, 6.54, 8.42], "N13": [10.25, 6.74, 10.46], "N14": [2.95, 8.1, 3.12], "N15": [2.86, 10.4, 5.28], "N16": [4.92, 2.4, 8.09], "N17": [0.61, 7.28, 6.35], "N18": [9.26, -0.08, 9.71], "N19": [9.66, 2.34, 9.97], "N20": [4.09, 3.38, 10.2], "N21": [3.01, 10.22, 1.38], "N22": [3.93, 6.18, 0.25], "N23": [1.98, 7.76, 0.43], "N24": [7.97, 9.68, 3.12], "N25": [8.22, 8.2, 5.68], "N26": [0.35, 0.19, 3.72], "N27": [6.12, 10.61, 1.55], "N28": [1.26, 1.12, 6.49], "N29": [5.15, 4.62, 6.05], "N30": [10.47, 2.83, 3.38], "N31": [7.03, 5.16, 3.85], "N32": [1.1, 1.26, 0.99], "N33": [8.49, 5.02, 9.68], "N34": [3.44, 2.35, 5.84], "N35": [2.41, 1.85, 3.49], "N36": [1.78, 5.57, 4.56], "N37": [8.13, 8.81, 0.47], "N38": [6.83, 9.54, 8.66], "N39": [6.42, 5.4, 0.99], "N40": [5.69, 7.95, 1.97], "N41": [5.95, 7.3, 7.39], "N42": [8.55, 3.98, 1.61], "N43": [3.24, 7.78, 5.89], "N44": [8.38, 3.35, 5.62], "N45": [6.32, 7.19, 10.03], "N46": [8.67, 6.76, 2.26], "N47": [4.72, 10.14, 7.23], "N48": [7.15, 2.58, 10.06], "N49": [4.84, 0.74, 3.73], "N50": [4.03, 1.66, 1.36], "N51": [7.44, 1.88, 3.26], "N52": [3.21, 0.65, 9.47], "N53": [7.64, 5.71, 6.67], "N54": [7.04, 10.66, 5.75], "N55": [5.97, 4.81, 8.76], "N56": [2.23, 3.36, 8.13], "N57": [9.67, 5.49, 4.77], "N58": [7.55, 1.21, 7.78], "N59": [4.93, 3.42, 3.47], "N60": [4.44, 6.27, 3.86], "N61": [1.66, 4.91, 10.36], "N62": [8.75, 7.65, 8.43], "N63": [0.15, 9.09, 1.59], "N64": [9.34, 1.27, 5.51], "Si65": [6.0, 5.54, 7.22], "Si66": [1.6, 10.38, 6.49], "Si67": [8.34, 9.19, 9.41], "Si68": [9.95, 9.41, 3.14], "Si69": [3.11, 4.68, 0.42], "Si70": [2.07, 8.8, 1.75], "Si71": [3.39, 1.04, 4.69], "Si72": [2.76, 0.76, 0.57], "Si73": [5.68, 3.25, 9.38], "Si74": [6.94, 5.61, 9.91], "Si75": [6.44, 10.62, 7.35], "Si76": [1.4, 4.75, 3.05], "Si77": [4.68, 0.23, 2.08], "Si78": [8.56, 3.54, 10.53], "Si79": [7.62, 5.35, 2.2], "Si80": [8.31, 1.43, 9.26], "Si81": [0.03, 0.45, 5.46], "Si82": [3.52, 10.02, 8.53], "Si83": [10.05, 1.04, 0.24], "Si84": [0.92, 6.4, 0.55], "Si85": [4.72, 7.88, 3.34], "Si86": [3.43, 2.38, 8.95], "Si87": [5.4, 6.75, 0.8], "Si88": [5.9, 2.08, 3.99], "Si89": [7.67, 7.37, 7.05], "Si90": [4.92, 2.91, 6.47], "Si91": [7.75, 1.63, 6.09], "Si92": [7.14, 9.31, 4.81], "Si93": [3.21, 7.25, 9.87], "Si94": [9.61, 6.15, 8.97], "Si95": [9.91, 2.84, 5.18], "Si96": [3.59, 2.8, 2.58], "Si97": [9.41, 7.81, 1.01], "Si98": [4.15, 9.3, 5.74], "Si99": [8.1, 4.95, 5.23], "Si100": [0.47, 5.53, 5.91], "Si101": [5.34, 4.91, 4.3], "Si102": [8.87, 2.61, 2.54], "Si103": [2.08, 7.7, 7.17], "Si104": [0.91, 1.52, 2.78], "Si105": [9.96, 6.51, 3.39], "Si106": [2.89, 6.87, 4.43], "Si107": [6.92, 9.07, 1.65], "Si108": [1.61, 4.97, 8.63], "Si109": [10.02, 8.13, 5.72], "Si110": [5.72, 8.21, 8.82], "Si111": [1.89, 2.71, 6.55], "Eu112": [7.73, 0.42, 2.46]}}, "gap_in_hse06_ev": 4.1, "gap_in_r2scan_ev": 3.12, "levels": [{"charges": "0/−1", "above_valence_edge_in_hse06_ev": 0.62, "below_conduction_edge_in_hse06_ev": 3.48, "above_valence_edge_in_r2scan_ev": 0.11, "notes_on_hse06": ["Here a carrier lies mainly on the film's atoms beyond the defect's first neighbours at charge 0, in a trap that the film has anyway or that the defect made."]}, {"charges": "−1/−2", "above_valence_edge_in_hse06_ev": 1.96, "below_conduction_edge_in_hse06_ev": 2.14, "above_valence_edge_in_r2scan_ev": 1.34}], "vertical_levels": [{"from_charge": "−1", "to_charge": "−2", "above_valence_edge_in_hse06_ev": 2.69, "below_conduction_edge_in_hse06_ev": 1.41}, {"from_charge": "−2", "to_charge": "−1", "above_valence_edge_in_hse06_ev": 1.24, "below_conduction_edge_in_hse06_ev": 2.87}], "gained_by_the_glass_itself_in_r2scan_ev": 0.2, "states_in_hse06": [{"charge": "0", "unpaired_electrons": 7, "carriers": "some trapped elsewhere in the film", "lowest_of_the_charges_tried_at_fermi_levels": "below 0.62 eV", "formation_energy_in_r2scan_ev": 1.82, "bonds_of_the_added_Eu": "N at 2.13, N at 2.25, N at 2.40, N at 2.43, N at 2.87, N at 3.08 Å", "atoms_with_most_spin": [{"atom": "Eu112", "spin": 6.08}, {"atom": "N54", "spin": 0.72, "from_the_added_atom_angstrom": 4.9, "bonds": "Si at 1.72, Si at 1.75, Si at 2.10 Å"}], "unpaired_electrons_tried_in_either_method": [7], "starts": {"HSE06": 3, "r²SCAN": 16}, "largest_force_ev_per_angstrom": 0.026, "relaxed_positions_of_atoms_that_moved_over_0.15_angstrom": {"N4": [9.49, 1.31, 1.76], "N18": [9.18, 0.02, 9.8], "N19": [9.73, 2.42, 9.84], "N21": [2.86, 10.21, 1.42], "N24": [7.98, 9.4, 3.2], "N27": [5.78, 10.31, 1.53], "N30": [10.51, 2.98, 3.45], "N32": [1.23, 1.3, 0.84], "N40": [5.81, 7.78, 2.08], "N51": [7.41, 2.06, 3.11], "Si77": [4.54, 0.06, 2.19], "Si80": [8.46, 1.5, 9.08], "Si83": [10.17, 1.19, 0.21], "Si104": [0.73, 1.49, 2.62], "Si107": [6.93, 9.08, 1.83], "Eu112": [7.17, 1.12, 1.09]}}, {"charge": "−1", "unpaired_electrons": 6, "carriers": "on or beside the defect", "lowest_of_the_charges_tried_at_fermi_levels": "above 0.62 eV and below 1.96 eV", "formation_energy_in_r2scan_ev": 1.94, "correction_included_in_hse06_ev": -0.13, "bonds_of_the_added_Eu": "N at 2.13, N at 2.24, N at 2.40, N at 2.42, N at 2.84, N at 3.11 Å", "atoms_with_most_spin": [{"atom": "Eu112", "spin": 6.08}], "unpaired_electrons_tried_in_either_method": [6], "starts": {"HSE06": 1, "r²SCAN": 13}, "largest_force_ev_per_angstrom": 0.028, "relaxed_positions_of_atoms_that_moved_over_0.15_angstrom": {"N4": [9.5, 1.32, 1.77], "N18": [9.17, 0.03, 9.81], "N19": [9.71, 2.43, 9.86], "N21": [2.86, 10.21, 1.42], "N24": [7.99, 9.42, 3.21], "N27": [5.77, 10.3, 1.55], "N30": [10.52, 2.98, 3.45], "N32": [1.22, 1.3, 0.84], "N40": [5.82, 7.77, 2.09], "N51": [7.39, 2.05, 3.1], "Si77": [4.54, 0.07, 2.19], "Si80": [8.43, 1.51, 9.08], "Si83": [10.17, 1.2, 0.21], "Si104": [0.72, 1.49, 2.63], "Si107": [6.93, 9.09, 1.85], "Eu112": [7.18, 1.09, 1.09]}}, {"charge": "−2", "unpaired_electrons": 7, "carriers": "on or beside the defect", "lowest_of_the_charges_tried_at_fermi_levels": "above 1.96 eV", "formation_energy_in_r2scan_ev": 3.28, "correction_included_in_hse06_ev": 0.2, "bonds_of_the_added_Eu": "N at 2.24, N at 2.38, N at 2.46, N at 2.55, N at 2.86, N at 3.10 Å", "atoms_with_most_spin": [{"atom": "Eu112", "spin": 6.9}], "other_minima": [{"uncorrected_energy_over_this_in_hse06_ev": 0.25, "unpaired_electrons": 7}], "unpaired_electrons_tried_in_either_method": [7], "starts": {"HSE06": 2, "r²SCAN": 10}, "largest_force_ev_per_angstrom": 0.021, "relaxed_positions_of_atoms_that_moved_over_0.15_angstrom": {"N4": [9.57, 1.32, 1.8], "N21": [2.84, 10.21, 1.42], "N24": [7.99, 9.41, 3.21], "N27": [5.7, 10.2, 1.57], "N30": [10.51, 3.0, 3.47], "N32": [1.24, 1.3, 0.8], "N40": [5.87, 7.7, 2.13], "N48": [7.19, 2.67, 9.92], "N51": [7.43, 2.06, 3.18], "Si77": [4.54, 0.05, 2.19], "Si80": [8.41, 1.51, 9.1], "Si83": [10.16, 1.19, 0.21], "Si104": [0.71, 1.49, 2.6], "Si107": [6.91, 9.08, 1.85], "Eu112": [7.15, 1.06, 1.03]}}]}